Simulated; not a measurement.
{"series": "Ions by the loss of X from AuX3, in the gas", "what_changes": "the ligand X", "about": "These values are gathered from the members' own records, and the series may have further members that aren't given here. A pair of members is compared in the methods that have both. The methods disagree on it if two put it in opposite orders, each by more than any stated margin, and it's otherwise too close to tell if one is within that margin. Signs are counted likewise. A percentage is null where the mean size is within the margin. Agreement between methods doesn't show that they're right.", "quantities": [{"quantity": "the threshold at 0 K of dissociative attachment, with the electron on what is lost, in eV", "methods_and_checks": ["A threshold is the least energy that an electron has to bring for the parts at rest, with no barrier or resonance calculated, and a negative one means that the step gives out energy. Single points in PySCF, in a triple-zeta basis with diffuse functions (quadruple zeta for CCSD(T)), on ωB97X-D3(BJ) structures, with a shared spin–orbit shift and, unless the value is vertical, zero-point energy. A member may never have been made. Each ion has the lowest form that any start reached. Other isomers weren't searched for, and may lie lower. Thresholds of attachment aren't checked against measurements."], "members": [{"member": "e⁻ + AuMe3 → AuMe2 + CH3⁻ (X = Me)", "ωB97M-V": 1.7, "PBE0-D3(BJ)": 1.76, "r²SCAN-D4": 1.69, "B2GP-PLYP-D3(BJ)": 1.75, "CCSD(T)": 1.73}, {"member": "e⁻ + AuF3 → AuF2 + F⁻ (X = F)", "note": "In B2GP-PLYP-D3(BJ), AuF2 slid away from the electronic state that it started in.", "ωB97M-V": -1.6, "PBE0-D3(BJ)": -1.53, "r²SCAN-D4": -1.45, "B2GP-PLYP-D3(BJ)": -1.6, "CCSD(T)": -1.44}, {"member": "e⁻ + AuCl3 → AuCl2 + Cl⁻ (X = Cl)", "ωB97M-V": -2.29, "PBE0-D3(BJ)": -2.26, "r²SCAN-D4": -2.25, "B2GP-PLYP-D3(BJ)": -2.22, "CCSD(T)": -2.21}, {"member": "e⁻ + AuBr3 → AuBr2 + Br⁻ (X = Br)", "ωB97M-V": -2.39, "PBE0-D3(BJ)": -2.37, "r²SCAN-D4": -2.37, "B2GP-PLYP-D3(BJ)": -2.28, "CCSD(T)": -2.33}], "agreement": {"margin": 0.05, "all methods": {"on_each_member's_sign": {"agree": 4, "disagree": 0}, "on_each_pair's_order": {"agree": 6, "disagree": 0}}, "PBE0-D3(BJ) against ωB97M-V": {"on_each_member's_sign": {"agree": 4, "disagree": 0}, "on_each_pair's_order": {"agree": 6, "disagree": 0}, "mean_difference": 0.045, "mean_absolute_difference_as_percent_of_the_mean_size": 2.3, "mean_absolute_difference_in_changes_between_members_as_percent_of_their_mean_size": 1.4}, "r²SCAN-D4 against ωB97M-V": {"on_each_member's_sign": {"agree": 4, "disagree": 0}, "on_each_pair's_order": {"agree": 6, "disagree": 0}, "mean_difference": 0.05, "mean_absolute_difference_as_percent_of_the_mean_size": 2.8, "mean_absolute_difference_in_changes_between_members_as_percent_of_their_mean_size": 3.9}, "B2GP-PLYP-D3(BJ) against ωB97M-V": {"on_each_member's_sign": {"agree": 4, "disagree": 0}, "on_each_pair's_order": {"agree": 6, "disagree": 0}, "mean_difference": 0.0575, "mean_absolute_difference_as_percent_of_the_mean_size": 2.9, "mean_absolute_difference_in_changes_between_members_as_percent_of_their_mean_size": 2.7}, "CCSD(T) against ωB97M-V": {"on_each_member's_sign": {"agree": 4, "disagree": 0}, "on_each_pair's_order": {"agree": 6, "disagree": 0}, "mean_difference": 0.0825, "mean_absolute_difference_as_percent_of_the_mean_size": 4.1, "mean_absolute_difference_in_changes_between_members_as_percent_of_their_mean_size": 3.2}}}, {"quantity": "the threshold at 0 K of dissociative ionisation, in eV", "methods_and_checks": ["A threshold is the least energy that an electron has to bring for the parts at rest, with no barrier or resonance calculated, and a negative one means that the step gives out energy. Single points in PySCF, in a triple-zeta basis with diffuse functions (quadruple zeta for CCSD(T)), on ωB97X-D3(BJ) structures, with a shared spin–orbit shift and, unless the value is vertical, zero-point energy. A member may never have been made. Each ion has the lowest form that any start reached. Other isomers weren't searched for, and may lie lower. The check that follows covers only the members that are marked as within it. On 16 measured thresholds of dissociative ionisation (of halomethanes, three hydrides and three carbonyls), ωB97M-V is off by a mean of 0.25 eV (2.1%), which passes the limit of 3% that was set beforehand, as do its trends."], "members": [{"member": "e⁻ + AuMe3 → AuMe2⁺ + CH3 + 2 e⁻ (X = Me)", "ωB97M-V": 9.14, "PBE0-D3(BJ)": 9.09, "r²SCAN-D4": 9.01, "B2GP-PLYP-D3(BJ)": 9.03, "CCSD(T)": 9.12}, {"member": "e⁻ + AuF3 → AuF2⁺ + F + 2 e⁻ (X = F)", "ωB97M-V": 13.78, "PBE0-D3(BJ)": 13.6, "r²SCAN-D4": 13.73, "B2GP-PLYP-D3(BJ)": 13.77, "CCSD(T)": 13.97}, {"member": "e⁻ + AuCl3 → AuCl2⁺ + Cl + 2 e⁻ (X = Cl)", "note": "The singlet of AuCl2⁺ lies too close to its triplet to be sure of its spin.", "ωB97M-V": 12.13, "PBE0-D3(BJ)": 11.97, "r²SCAN-D4": 11.77, "B2GP-PLYP-D3(BJ)": 12.2, "CCSD(T)": 12.15}, {"member": "e⁻ + AuBr3 → AuBr2⁺ (rearranged) + Br + 2 e⁻ (X = Br)", "note": "AuBr2⁺ has 1 stretched or broken Au–Br bond (3.65 Å) and 1 new Br–Br contact at a bonding distance (2.28 Å). So this value isn't comparable with an intact ion's. The methods disagree on the spin of AuBr2⁺: the triplet is lower in r²SCAN-D4, by up to 0.63 eV. The relaxed AuBr2⁺ is taken as the singlet in every method.", "ωB97M-V": 10.74, "PBE0-D3(BJ)": 11.17, "r²SCAN-D4": 11.72, "B2GP-PLYP-D3(BJ)": 11.21, "CCSD(T)": 11.05}], "agreement": {"margin": 0.05, "all methods": {"on_each_member's_sign": {"agree": 4, "disagree": 0}, "on_each_pair's_order": {"agree": 5, "disagree": 0, "too_close_to_tell": 1}}, "PBE0-D3(BJ) against ωB97M-V": {"on_each_member's_sign": {"agree": 4, "disagree": 0}, "on_each_pair's_order": {"agree": 6, "disagree": 0}, "mean_difference": 0.01, "mean_absolute_difference_as_percent_of_the_mean_size": 1.8, "mean_absolute_difference_in_changes_between_members_as_percent_of_their_mean_size": 12.7}, "r²SCAN-D4 against ωB97M-V": {"on_each_member's_sign": {"agree": 4, "disagree": 0}, "on_each_pair's_order": {"agree": 5, "disagree": 0, "too_close_to_tell": 1}, "mean_difference": 0.11, "mean_absolute_difference_as_percent_of_the_mean_size": 3.3, "mean_absolute_difference_in_changes_between_members_as_percent_of_their_mean_size": 26.8}, "B2GP-PLYP-D3(BJ) against ωB97M-V": {"on_each_member's_sign": {"agree": 4, "disagree": 0}, "on_each_pair's_order": {"agree": 6, "disagree": 0}, "mean_difference": 0.105, "mean_absolute_difference_as_percent_of_the_mean_size": 1.4, "mean_absolute_difference_in_changes_between_members_as_percent_of_their_mean_size": 11.9}, "CCSD(T) against ωB97M-V": {"on_each_member's_sign": {"agree": 4, "disagree": 0}, "on_each_pair's_order": {"agree": 6, "disagree": 0}, "mean_difference": 0.125, "mean_absolute_difference_as_percent_of_the_mean_size": 1.2, "mean_absolute_difference_in_changes_between_members_as_percent_of_their_mean_size": 7.6}}}, {"quantity": "the threshold at 0 K of dissociative attachment, with the electron on what remains, in eV", "methods_and_checks": ["A threshold is the least energy that an electron has to bring for the parts at rest, with no barrier or resonance calculated, and a negative one means that the step gives out energy. Single points in PySCF, in a triple-zeta basis with diffuse functions (quadruple zeta for CCSD(T)), on ωB97X-D3(BJ) structures, with a shared spin–orbit shift and, unless the value is vertical, zero-point energy. A member may never have been made. Each ion has the lowest form that any start reached. Other isomers weren't searched for, and may lie lower. Thresholds of attachment aren't checked against measurements."], "members": [{"member": "e⁻ + AuMe3 → AuMe2⁻ + CH3 (X = Me)", "ωB97M-V": -0.97, "PBE0-D3(BJ)": -0.87, "r²SCAN-D4": -0.87, "B2GP-PLYP-D3(BJ)": -0.95, "CCSD(T)": -1.01}, {"member": "e⁻ + AuF3 → AuF2⁻ + F (X = F)", "ωB97M-V": -2.49, "PBE0-D3(BJ)": -2.38, "r²SCAN-D4": -2.01, "B2GP-PLYP-D3(BJ)": -2.63, "CCSD(T)": -2.58}, {"member": "e⁻ + AuCl3 → AuCl2⁻ + Cl (X = Cl)", "ωB97M-V": -3.25, "PBE0-D3(BJ)": -2.98, "r²SCAN-D4": -2.71, "B2GP-PLYP-D3(BJ)": -3.19, "CCSD(T)": -3.26}, {"member": "e⁻ + AuBr3 → AuBr2⁻ + Br (X = Br)", "ωB97M-V": -3.59, "PBE0-D3(BJ)": -3.2, "r²SCAN-D4": -2.94, "B2GP-PLYP-D3(BJ)": -3.32, "CCSD(T)": -3.5}], "agreement": {"margin": 0.05, "all methods": {"on_each_member's_sign": {"agree": 4, "disagree": 0}, "on_each_pair's_order": {"agree": 6, "disagree": 0}}, "PBE0-D3(BJ) against ωB97M-V": {"on_each_member's_sign": {"agree": 4, "disagree": 0}, "on_each_pair's_order": {"agree": 6, "disagree": 0}, "mean_difference": 0.217, "mean_absolute_difference_as_percent_of_the_mean_size": 8.4, "mean_absolute_difference_in_changes_between_members_as_percent_of_their_mean_size": 11.9}, "r²SCAN-D4 against ωB97M-V": {"on_each_member's_sign": {"agree": 4, "disagree": 0}, "on_each_pair's_order": {"agree": 6, "disagree": 0}, "mean_difference": 0.443, "mean_absolute_difference_as_percent_of_the_mean_size": 17.2, "mean_absolute_difference_in_changes_between_members_as_percent_of_their_mean_size": 19.8}, "B2GP-PLYP-D3(BJ) against ωB97M-V": {"on_each_member's_sign": {"agree": 4, "disagree": 0}, "on_each_pair's_order": {"agree": 6, "disagree": 0}, "mean_difference": 0.0525, "mean_absolute_difference_as_percent_of_the_mean_size": 4.8, "mean_absolute_difference_in_changes_between_members_as_percent_of_their_mean_size": 14.7}, "CCSD(T) against ωB97M-V": {"on_each_member's_sign": {"agree": 4, "disagree": 0}, "on_each_pair's_order": {"agree": 6, "disagree": 0}, "mean_difference": -0.0125, "mean_absolute_difference_as_percent_of_the_mean_size": 2.2, "mean_absolute_difference_in_changes_between_members_as_percent_of_their_mean_size": 6.6}}}]}